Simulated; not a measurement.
{"material": "amorphous Si₇₉Mg₂₁ oxide", "family": "silicate glasses and oxynitrides", "design": {"base": "Si", "second": "Mg", "second_percent": 21, "third": null, "third_percent": 0, "fourth": null, "fourth_percent": 0, "nitrogen": 0}, "nominal_atomic_percent": {"Mg": 7.53, "O": 64.16, "Si": 28.32}, "method": "One cell of this glass, which learned potentials quenched from the melt and DFT then relaxed. One cell's values scatter about the glass's. Springs kept the hot anions from pairing. So fast a quench leaves more disorder than a real glass has, and the composition may really crystallise or unmix. VASP then calculated the cells in r²SCAN+rVV10 at one k-point, without spin. A cell counts as relaxed if no force is over 0.15 eV/Å. A learned potential proposes how the ions follow a strain or a field, and directions in which it slides are pinned. That can leave one cell's modulus a fifth too high. The moduli are Voigt's averages, an upper bound. Neighbours are counted within 1.32 times the cation's usual distance to its three nearest anions, and their means are over the cations. The mean bond length averages each kind of bond's median. The formation energy is from the elements' crystals and molecules, whose runs had their own cutoff and k-meshes, with no correction. The electrons' responses are plain r²SCAN's. The spectrum is of independent electrons on a finer mesh, with the empty bands raised by HSE06's shift. Tauc's line is fitted where α is 30,000 to 200,000 per cm, and no gap is given where it ends well below the cells' lowest transitions. The index is at 633 nm, from ε∞ in a finite field, with that spectrum's dispersion.", "check_against_measurements": {"summary": "Against measurements on dense films and bulk glasses of oxides and oxynitrides, this method's mean error, and its root-mean-square error in a change, were: density 1% low and 5% (45 cases); Young's modulus 18% low and 21% (29 cases); index 1% high and 3% (34 cases); dielectric constant κ 3% low and 37% (76 cases); Tauc gap 13% low and 23% (31 cases, and 1 with no value). Over amorphous materials of all sorts, they were 1% high and 2% for 50 bond lengths, and 1% high and 13% for 53 coordination numbers. No formation energy or thermal conductivity was compared.", "properties": {"density": {"bar": "met", "least_change_taken_as_resolved": "12%"}, "Young's modulus": {"bar": "missed, with an error in a change of 21% (23% among films), against a bar of 11% and 64% for predicting no change", "least_change_taken_as_resolved": "26%"}, "refractive index": {"bar": "missed, with an error in a change of 4.1% among films, against a bar of 3.5% and 19% for predicting no change", "least_change_taken_as_resolved": "7%"}, "dielectric constant κ": {"bar": "missed, with an error in a change of 37% (45% among films), against a bar of 15% and 90% for predicting no change", "least_change_taken_as_resolved": "57%"}, "Tauc gap": {"bar": "missed, with an error in a change of 23%, against a bar of 9% and 39% for predicting no change", "least_change_taken_as_resolved": "26%"}, "mean bond length": {"bar": "missed, with an error in a change of 2.7% among films, against a bar of 2% and 22% for predicting no change", "least_change_taken_as_resolved": "4%"}, "mean coordination number": {"bar": "missed, with an error in a change of 13% (15% among films), against a bar of 10% and 69% for predicting no change", "least_change_taken_as_resolved": "17%"}}}, "atoms_in_the_cell": {"Mg": 7, "O": 63, "Si": 28}, "density_g_per_cm3": 2.349, "youngs_modulus_gpa": 68.221, "mean_coordination": 4.029, "mean_bond_length_angstrom": 1.709, "formation_energy_ev_per_atom": -2.959, "static_dielectric_constant": 4.875, "refractive_index": 1.497, "tauc_gap_ev": 6.593, "bulk_modulus_gpa": 39.51, "shear_modulus_gpa": 28.139, "electronic_dielectric_constant": 2.216, "hse06_gap_between_levels_at_gamma_ev": 5.963, "failures": [], "structure_from_the_learned_potential": {"cubic_cell_side_angstrom": 11.159, "positions_angstrom": {"Mg": [[9.03, 2.166, 5.827], [9.706, 9.323, 8.592], [10.623, 10.38, 5.924], [9.9, 7.634, 3.869], [6.33, 0.788, 4.324], [5.255, 10.926, 1.691], [5.735, 2.726, 7.074]], "O": [[1.885, 7.749, 2.897], [9.49, 4.227, 8.608], [11.0, 9.257, 10.281], [7.135, 0.368, 10.958], [5.423, 2.179, 10.818], [8.496, 8.632, 3.153], [8.476, 6.26, 7.146], [4.534, 0.408, 3.549], [1.343, 3.73, 0.075], [4.133, 10.987, 0.122], [4.589, 4.131, 7.256], [0.12, 10.919, 1.355], [2.347, 10.161, 3.798], [5.609, 1.06, 6.25], [7.913, 5.934, 9.714], [4.462, 11.086, 8.494], [6.256, 5.552, 5.824], [6.387, 9.25, 0.596], [5.806, 6.372, 8.262], [5.836, 6.817, 10.963], [0.717, 1.359, 3.242], [2.29, 5.636, 4.76], [2.281, 10.078, 9.525], [10.302, 0.554, 10.216], [7.593, 10.458, 4.941], [2.384, 6.116, 0.9], [9.561, 3.926, 5.502], [9.666, 10.935, 3.501], [8.852, 4.15, 2.874], [9.075, 9.404, 6.747], [0.084, 8.891, 4.572], [7.945, 2.649, 9.989], [2.391, 8.166, 5.434], [1.797, 4.239, 2.6], [0.914, 2.088, 9.04], [7.019, 10.96, 2.61], [7.837, 2.064, 4.078], [2.419, 1.177, 5.197], [4.489, 8.804, 9.942], [1.573, 7.473, 9.315], [8.612, 6.189, 4.547], [6.357, 9.901, 7.175], [11.092, 10.747, 7.913], [9.661, 1.733, 8.037], [9.629, 1.826, 1.973], [10.849, 1.167, 5.606], [5.586, 4.501, 10.006], [4.189, 8.055, 1.407], [3.977, 10.346, 5.901], [10.387, 6.649, 8.803], [1.233, 4.781, 8.91], [7.6, 2.828, 7.302], [8.997, 10.002, 0.706], [1.023, 3.376, 4.915], [7.129, 7.973, 5.668], [1.847, 8.632, 0.506], [3.264, 3.156, 9.594], [7.249, 2.558, 1.429], [8.057, 9.378, 9.555], [1.149, 6.452, 6.959], [3.858, 6.569, 6.674], [10.937, 5.524, 3.841], [3.838, 3.965, 0.847]], "Si": [[10.915, 0.953, 8.747], [1.654, 3.398, 9.658], [8.606, 2.871, 8.536], [0.953, 1.765, 4.798], [10.406, 10.477, 0.087], [4.5, 3.471, 10.604], [7.636, 9.982, 10.944], [2.614, 7.613, 1.462], [2.434, 6.671, 5.989], [1.224, 4.695, 4.029], [3.883, 10.352, 9.857], [8.196, 10.157, 3.356], [7.585, 6.455, 5.821], [9.031, 5.761, 8.562], [8.352, 2.607, 2.634], [5.089, 5.594, 7.012], [10.615, 0.675, 2.533], [5.068, 10.876, 6.991], [6.999, 1.955, 11.098], [3.376, 11.146, 4.595], [9.467, 4.796, 4.228], [6.288, 5.919, 9.722], [1.641, 8.766, 4.152], [1.445, 8.853, 10.138], [2.329, 4.506, 1.117], [7.554, 9.422, 6.213], [5.199, 8.241, 0.119], [0.814, 6.283, 8.523]]}}, "structure_relaxed_by_dft": {"cubic_cell_side_angstrom": 11.157, "positions_angstrom": {"Mg": [[9.02, 2.152, 5.826], [9.698, 9.333, 8.599], [10.645, 10.368, 5.938], [9.903, 7.629, 3.876], [6.33, 0.792, 4.319], [5.248, 10.913, 1.713], [5.735, 2.725, 7.068]], "O": [[1.869, 7.749, 2.889], [9.504, 4.212, 8.596], [10.991, 9.261, 10.275], [7.142, 0.372, 10.949], [5.421, 2.173, 10.799], [8.499, 8.629, 3.16], [8.476, 6.246, 7.144], [4.538, 0.394, 3.552], [1.329, 3.729, 0.067], [4.141, 10.99, 0.13], [4.581, 4.129, 7.263], [0.129, 10.919, 1.356], [2.338, 10.163, 3.804], [5.605, 1.06, 6.238], [7.916, 5.912, 9.711], [4.463, 11.09, 8.496], [6.249, 5.548, 5.824], [6.379, 9.259, 0.606], [5.808, 6.371, 8.263], [5.846, 6.83, 10.957], [0.712, 1.367, 3.254], [2.305, 5.636, 4.753], [2.276, 10.097, 9.534], [10.306, 0.561, 10.214], [7.597, 10.462, 4.944], [2.374, 6.107, 0.891], [9.563, 3.908, 5.501], [9.667, 10.937, 3.501], [8.858, 4.153, 2.871], [9.08, 9.407, 6.754], [0.079, 8.89, 4.576], [7.946, 2.651, 9.982], [2.396, 8.167, 5.424], [1.793, 4.234, 2.6], [0.906, 2.1, 9.017], [7.021, 10.963, 2.61], [7.836, 2.065, 4.071], [2.428, 1.18, 5.203], [4.479, 8.807, 9.943], [1.576, 7.491, 9.287], [8.614, 6.184, 4.554], [6.363, 9.912, 7.179], [11.102, 10.735, 7.918], [9.643, 1.707, 8.029], [9.626, 1.823, 1.966], [10.852, 1.158, 5.62], [5.579, 4.505, 10.015], [4.177, 8.05, 1.405], [3.975, 10.338, 5.906], [10.389, 6.64, 8.801], [1.252, 4.795, 8.904], [7.597, 2.838, 7.292], [8.995, 10.01, 0.711], [1.032, 3.378, 4.926], [7.129, 7.972, 5.679], [1.831, 8.619, 0.496], [3.261, 3.153, 9.589], [7.246, 2.565, 1.422], [8.051, 9.364, 9.56], [1.139, 6.458, 6.939], [3.853, 6.571, 6.686], [10.94, 5.523, 3.85], [3.83, 3.952, 0.849]], "Si": [[10.916, 0.953, 8.74], [1.65, 3.402, 9.647], [8.606, 2.864, 8.529], [0.957, 1.766, 4.812], [10.405, 10.482, 0.089], [4.495, 3.466, 10.601], [7.632, 9.983, 10.947], [2.602, 7.604, 1.456], [2.437, 6.673, 5.982], [1.231, 4.692, 4.033], [3.881, 10.36, 9.86], [8.199, 10.159, 3.358], [7.582, 6.45, 5.821], [9.038, 5.747, 8.559], [8.35, 2.611, 2.626], [5.085, 5.594, 7.016], [10.617, 0.678, 2.533], [5.066, 10.877, 6.993], [6.997, 1.957, 11.089], [3.374, 11.141, 4.6], [9.469, 4.79, 4.232], [6.29, 5.918, 9.725], [1.636, 8.764, 4.148], [1.439, 8.861, 10.127], [2.318, 4.497, 1.113], [7.558, 9.425, 6.215], [5.194, 8.245, 0.125], [0.817, 6.29, 8.508]]}}, "run_times": ["melt and quench on the learned potential PET-MAD-S 1.6 (with VASP's single points, to correct its pressure), 6 runs (98 to 100 atoms): 4,690 to 6,564 s each on 4 vCPUs (AMD EPYC).", "r²SCAN+rVV10 relaxation in VASP, 6 runs (98 to 100 atoms): 191 to 337 s each on 16 vCPUs (AMD EPYC, Intel Xeon).", "r²SCAN response to a field in VASP, 4 runs (98 to 100 atoms): 860 to 1,513 s each on 16 vCPUs (AMD EPYC, Intel Xeon).", "r²SCAN+rVV10 force constants in VASP, 4 runs (98 to 100 atoms): 515 to 823 s each on 16 vCPUs (AMD EPYC).", "r²SCAN+rVV10 elastic constants in VASP, 6 runs (98 to 100 atoms): 565 to 1,025 s each on 16 vCPUs (AMD EPYC, Intel Xeon).", "HSE06 levels in VASP, 4 runs (98 to 100 atoms): 151 to 178 s each on 16 vCPUs (AMD EPYC).", "r²SCAN optical spectrum in VASP, 4 runs (98 to 100 atoms): 352 to 1,173 s each on 16 vCPUs (AMD EPYC, Intel Xeon).", "r²SCAN response to a field in VASP (again, by damped steps, as the Born charges had missed their sum rule), 2 runs (98 to 100 atoms): 1,898 to 2,546 s each on 16 vCPUs (AMD EPYC)."]}